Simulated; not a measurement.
{"fragment": "cyclo[CH2CH2CH2CH2CHCH]", "formula": "C6H10", "face": "TiN(100)", "about": "Part of a network of reactions for the thermal atomic layer deposition of TiN on itself. The slab was cut from the crystal at rev-vdW-DF2's lattice (a = 4.230 Å), and is 6.4 Å thick, with its lowest 50% of atoms held and N and Ti outermost. In rev-vdW-DF2 it had the lowest surface energy of 6 endings with the film's own formula, of 6 low-index faces that aren't polar, each in its smallest cell. In rev-vdW-DF2's tests of this slab with Cl, CO and an adatom, a finer k-mesh than the energies' moved an energy of adsorption by up to 0.03 eV (1.4%), a wider cell (where the site was the same) by 0.010 eV (0.5%), and more held layers by 0.12 eV (6.2%), where the percentages are of those energies' mean size. Its low work function can bring the program's warning of density in the vacuum, but 7.5 Å more vacuum moved the energies of NH₃, NH₂ and Br by under 0.001 eV (0.1% of their binding). Vibrations are taken on a rigid slab, so by the reduced mass the stretch of a bond to one of its N, other than H's, can be a quarter or more too low.", "method": "Plane-wave PAW DFT. rev-vdW-DF2 made the structures and vibrations, from starts that learned potentials proposed, and r²SCAN+rVV10, optB88-vdW and RPBE are single points on those structures. optB88-vdW is close kin to rev-vdW-DF2, so their agreement shows little, and RPBE has no dispersion, so it binds large fragments too weakly. A star marks what is adsorbed. Each fragment is alone in its cell on a clean face, where a film that grows is crowded and rough. Energies are electronic, with no zero-point energy unless they say so. The slab is Ti48N48, with its lowest 48 atoms held, in a cell of 1.07 nm² by 25 Å, with a dipole correction. Its k-mesh is 2×2 shifted for structures and 3×3 for energies, which are extrapolated from a Gaussian smearing of 0.2 eV. Each energy had a search for lower electronic states. rev-vdW-DF2's also tested for a magnet, and the other methods have spin only where it found one. Free molecules and solids were relaxed in rev-vdW-DF2 too, in cells and meshes of their own, and each method has one cutoff for them and the slab. Atoms count as bonded within 1.22 times the sum of their covalent radii plus 0.1 Å, and hollows of different stacking aren't told apart. Wavenumbers are with the slab held still, so by the reduced mass the stretch of a bond to one of its atoms is too low, by up to about half where that atom is much the lighter.", "search": "The learned potential PET-MAD relaxed 112 starts, which were made by docking it at random sites. It then tried 96 changes to the lowest. Another learned potential relaxed 144 more starts. DFT relaxed 5 of the proposed structures.", "known_errors": ["Against 9 binding energies of H, O and small molecules on Ru, Rh and Ir, derived from measurements, the mean absolute error was 0.33 eV (29% of the mean size) in rev-vdW-DF2, 0.49 (43%) in r²SCAN+rVV10, 0.33 (29%) in optB88-vdW and 0.29 (25%) in RPBE. In rev-vdW-DF2, all of them were too strong. RPBE's error is mostly that of NH₃ and two alkanes, which it binds too weakly or not at all. In rev-vdW-DF2, 7 differences between them of over 0.2 eV (0.61 on average) were 25% off, and 100% had the right sign. So rev-vdW-DF2 missed our pass mark (0.2 eV and 25%, with differences under 50% off and 85% right in sign). Trends between faces are barely tested. No measured case had a halogen, a precursor or a large ligand, or was on Mo or a compound.", "A random 75 early fragments were searched again, about three times as hard and from another seed. In rev-vdW-DF2 that found a state over 0.1 eV lower (3% of a mean formation energy) in 6 of them, by at most 0.8 eV. The larger ones among them had had about 50 to 65 starts on PET-MAD, where later ones have 112."], "adsorption_energy_eV": {"reaction": "cyclo[CH2CH2CH2CH2CHCH](g) → cyclo[CH2CH2CH2CH2CHCH]*", "rev-vdW-DF2": -0.67, "r²SCAN+rVV10": -0.8, "optB88-vdW": -0.81, "RPBE": 0.32, "range": "1.13 eV, 174% of their mean size (0.14 eV without RPBE)", "signs": "differ, but only by RPBE's"}, "formation_energy_eV": {"reaction": "6 CH4(g) → cyclo[CH2CH2CH2CH2CHCH]* + 7 H2(g)", "rev-vdW-DF2": 4.56, "r²SCAN+rVV10": 5.11, "optB88-vdW": 4.4, "RPBE": 6.34, "range": "1.94 eV, 38% of their mean size (0.71 eV without RPBE)", "signs": "agree"}, "desorption": {"about": "Whole, by detailed balance with an ideal gas, assuming that every collision sticks with no barrier, on 15 sites a nm². It may react sooner. The adsorbate's atoms vibrate harmonically on a rigid slab, with imaginary modes and those under 50 cm⁻¹ raised to that, which understates the entropy of what is loosely bound.", "°C": [200, 300, 400], "rev-vdW-DF2_zero_point_change_on_adsorbing_eV": 0.01, "free_energy_of_adsorption_at_10_Pa_eV": {"rev-vdW-DF2": [0.56, 0.8, 1.04], "r²SCAN+rVV10": [0.42, 0.67, 0.91], "optB88-vdW": [0.42, 0.66, 0.9]}, "log10_rate_constant_per_s": {"rev-vdW-DF2": [9.9, 10.9, 11.7], "r²SCAN+rVV10": [8.5, 9.8, 10.7], "optB88-vdW": [8.4, 9.7, 10.6], "range": [1.5, 1.2, 1.1]}, "unbound_at_this_structure_or_too_weakly_bound_for_a_rate_in": ["RPBE"]}, "in_rev-vdW-DF2": {"bonded": "no bond to the slab", "bonds_to_the_slab_Å": "none, and the nearest contact is 2.51 Å", "own_bonds_Å": {"C1–C3": 1.35, "C3–C5": 1.5, "C5–C8": 1.53, "C8–C11": 1.53, "C1–C14": 1.5, "C11–C14": 1.53}, "bader_charge_e": -0.06, "bader_charges_e": {"C1": -0.08, "C3": -0.09, "C5": 0.04, "C8": 0.05, "C11": 0.05, "C14": 0.04}, "work_function_eV": {"clean": 3.17, "with_it": 2.83}, "largest_move_of_a_slab_atom_Å": 0.06, "wavenumbers_cm-1": "43 47 63 77 108 118 215 275 388 440 490 637 704 787 812 867 893 896 948 984 1027 1046 1053 1115 1122 1207 1229 1250 1308 1316 1319 1334 1378 1397 1404 1412 1440 1624 2859 2859 2898 2922 2929 2946 2968 2971 3036 3058", "poses_and_their_eV_above_it_on_the_structures_mesh": [["no bond to the slab", 0.0], ["no bond to the slab", 0.02]], "structure_Å": "C1 0.00 0.00 2.82; H2 1.02 0.31 2.57; C3 -0.31 -1.31 2.81; H4 0.45 -2.04 2.52; C5 -1.64 -1.85 3.27; H6 -1.47 -2.74 3.90; H7 -2.21 -2.22 2.39; C8 -2.47 -0.81 4.02; H9 -3.51 -1.15 4.11; H10 -2.07 -0.70 5.05; C11 -2.40 0.56 3.33; H12 -3.05 1.29 3.83; H13 -2.81 0.44 2.30; C14 -0.96 1.07 3.27; H15 -0.88 1.93 2.59; H16 -0.65 1.43 4.26"}, "run_times": ["a search for a fragment's poses with the learned potential PET-MAD (112 atoms): 665 s on 16 vCPUs (AMD EPYC).", "relaxations with a learned potential, and not DFT (112 atoms): 16 s on one shared H100.", "rev-vdW-DF2 relaxation of a slab, 6 runs (96 to 112 atoms): 72 to 758 s each on 16 vCPUs (AMD EPYC, Intel Xeon).", "rev-vdW-DF2 single point on a slab, with a search for lower electronic states, 3 runs (96 to 112 atoms): 53 to 339 s each on 16 vCPUs (AMD EPYC, Intel Xeon).", "r²SCAN+rVV10 single point on a slab, with a search for lower electronic states, 2 runs (96 to 112 atoms): 141 to 362 s each on 16 vCPUs (AMD EPYC, Intel Xeon).", "optB88-vdW single point on a slab, with a search for lower electronic states, 2 runs (96 to 112 atoms): 53 to 201 s each on 16 vCPUs (AMD EPYC, Intel Xeon).", "RPBE single point on a slab, with a search for lower electronic states, 2 runs (96 to 112 atoms): 96 to 125 s each on 16 vCPUs (Intel Xeon).", "rev-vdW-DF2 force constants of an adsorbate by finite differences in the DFT code, 3 runs (112 atoms): 593 to 1,779 s each on 16 vCPUs (AMD EPYC, Intel Xeon)."]}